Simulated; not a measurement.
{"formula": "YAg2Au8", "space_group": "C2/m", "property": "Bader charges", "method": {"name": "r²SCAN, with Bader's analysis of the density", "program": "our DFT code", "known_error": "In our tests on over 100 crystals, our DFT code's and VASP's mean charges of an element differed by 0.01 e in the median, and by about 0.3 e at most, in perchlorates, where our DFT code's match a calculation with all the electrons."}, "notes": ["Sites are numbered by element in the order of the structure's list, and are given only where an element's atoms differ by 0.05 e or more.", "A Bader charge is not an oxidation state: in a salt it's usually smaller, and in an alloy it also counts how the atoms share the space.", "Our own script averages the atoms' charges, and gives any maximum of the density on a bond between two like atoms of a non-metal or metalloid to those atoms.", "Electrons between the atoms, as in an electride, count as an atom's unless the density has a maximum there.", "The values leave out spin–orbit coupling."], "structure": {"cell": {"a": 15.194, "b": 4.157, "c": 6.602, "beta": 105.35}, "sites": [["Y", "2a", 0, 0, 0], ["Ag", "4i", 0.2747, 0, 0.3649], ["Au", "4i", 0.0951, 0, 0.4574], ["Au", "4i", 0.1837, 0, 0.915], ["Au", "4i", 0.3602, 0, 0.8116], ["Au", "4i", 0.4538, 0, 0.2792]], "relaxed_in": "r²SCAN", "starting_structure": "a calculated one from the Alexandria database"}, "values": {"mean_charges_e": {"Y": 1.85, "Ag": 0.25, "Au": -0.29}, "charges_of_unlike_sites_e": {"Au1": -0.24, "Au2": -0.24, "Au3": -0.36, "Au4": -0.34}, "mean_basin_volumes_Å3": {"Y": 13.2, "Ag": 15.8, "Au": 19.5}}, "ground_state": {"method": "r²SCAN", "program": "our DFT code", "energy_above_hull_meV_per_atom": 19, "magnetic_order": "none"}, "run_times": {"this_property": ["Our DFT code, r²SCAN single point with Bader charges (11 atoms, 450 k-points): 13 s on 16 vCPUs (AMD EPYC)."]}}